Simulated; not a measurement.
{"step": "Co(Me-amd)* → Co(CH3NC(CH3)NCH2)* + H*", "abbreviations": {"Me-amd": "N,N'-dimethylacetamidinate, C4H9N2"}, "face": "CoAl(110)", "about": "Part of a network of reactions for the thermal atomic layer deposition of CoAl on itself. The slab was cut from the crystal at rev-vdW-DF2's lattice (a = 2.839 Å), and is 6.2 Å thick, with its lowest 50% of atoms held and Al and Co outermost. It's the face that NiAl and RhAl have lowest in rev-vdW-DF2, and its surface energy is 5% above that of CoAl's own lowest, (210), at the middle of the film's range of chemical potentials. In rev-vdW-DF2's tests of this slab with Cl, CO and an adatom, a finer k-mesh than the energies' moved an energy of adsorption by up to 0.02 eV (0.8%), a wider cell (where the site was the same) by 0.006 eV (0.3%), and more held layers by 0.04 eV (1.9%), where the percentages are of those energies' mean size. The clean slab has no moment in rev-vdW-DF2, but r²SCAN+rVV10 has a magnetic state that is 41 meV an atom lower, which isn't used.", "method": "Plane-wave PAW DFT in our DFT code. rev-vdW-DF2 made the structures and vibrations, from starts that learned potentials proposed, and r²SCAN+rVV10, optB88-vdW and RPBE are single points on those structures. optB88-vdW is close kin to rev-vdW-DF2, so their agreement shows little, and RPBE has no dispersion, so it binds large fragments too weakly. A star marks what is adsorbed. Each fragment is alone in its cell on a clean face, where a film that grows is crowded and rough. Energies are electronic, with no zero-point energy unless they say so. The slab is Al32Co32, with its lowest 32 atoms held, in a cell of 0.91 nm² by 25 Å, with a dipole correction. Its k-mesh is 2×2 shifted for structures and 3×3 shifted for energies, which are extrapolated from a Gaussian smearing of 0.2 eV. Each energy had a search for lower electronic states. rev-vdW-DF2's also tested for a magnet, and the other methods have spin only where it found one. Wavenumbers are with the slab held still, so by the reduced mass the stretch of a bond to one of its atoms is too low, by up to about half where that atom is much the lighter. Reactants and products are each at their lowest found, and apart, from runs that aren't among those timed here. Atoms count as bonded within 1.22 times the sum of their covalent radii plus 0.1 Å, and hollows of different stacking aren't told apart.", "search": "The learned potential PET-MAD began 18 scans and 40 guesses with the bonds half made, and refined the lowest, which it also tried at 24 other places. Another learned potential climbed from 32 copies of the lowest tops. DFT tried 3 of the lowest paths, and a lower one may exist. Moves between sites and conformers are taken to be faster than the step. One calculator jumped between all these structures, which is the likely cause of any warning on its trajectory's energy.", "known_errors": ["Against 15 barriers of small molecules on Ru, Rh, Ir and NiAl, derived from measurements (three are those of functionals that match molecular beams, one of them RPBE), the mean absolute error was 0.41 eV (46% of the mean size) in rev-vdW-DF2, 0.50 (55%) in r²SCAN+rVV10, 0.35 (39%) in optB88-vdW and 0.16 (18%) in RPBE. On average rev-vdW-DF2 put the 7 from the gas 0.56 eV (77%) too low, the 5 splittings on the surface 0.29 eV (31%) too low and the 3 recombinations 0.28 eV (22%) too high. In rev-vdW-DF2, 29 differences between them of over 0.2 eV (0.87 on average) were 58% off, and 86% had the right sign. So rev-vdW-DF2 missed our pass mark (0.2 eV and 25%, with differences under 50% off and 85% right in sign). RPBE met it. Trends between faces are barely tested. No measured case had a halogen, a precursor or a large ligand, or was on Mo or a silicide.", "In all 26 whole reactions that were checked against tabulated enthalpies (of metal halides, carbonyls and RuO₄), all four methods put the way from the gaseous precursor to the film too far uphill, by a mean 1.6 to 1.9 eV a molecule (47% to 57% of the mean size). Their spread doesn't show this error, and how it's shared among the steps is unknown.", "A random 162 steps were searched again on PET-MAD alone, about three times as hard and from another seed. In rev-vdW-DF2 its top was over 0.1 eV lower (about 14% of a typical barrier) in 24, and that much higher in 11. Only 10 of the lower ones were converged saddles that lead to the products, and those were at most 0.5 eV lower.", "As a test of the program alone, VASP made r²SCAN+rVV10 single points on the same structures for 1099 steps of smaller fragments without spin. Its barriers differed from our DFT code's by a mean 0.004 eV (0.6% of their mean size), and by at most 0.03."], "outcome": "The top is a saddle that was converged on DFT's forces, with a negative curvature along its mode. DFT relaxations from its two sides gave the structures before and after it. Those could stop at 0.05 eV/Å, so either may be a shelf and no true minimum.", "top_above_the_reactants_eV": {"rev-vdW-DF2": 0.31, "r²SCAN+rVV10": 0.25, "optB88-vdW": 0.39, "RPBE": 0.39, "range": "0.14 eV, 42% of their mean size (0.14 eV without RPBE)"}, "reaction_energy_eV": {"rev-vdW-DF2": -0.75, "r²SCAN+rVV10": -0.9, "optB88-vdW": -0.58, "RPBE": -0.66, "range": "0.32 eV, 44% of their mean size (0.32 eV without RPBE)", "signs": "agree"}, "rates": {"about": "By transition-state theory, at kT/h over the highest in free energy of the top and the two sides, with no tunnelling, diffusion or count of equivalent paths. Where two fragments meet, a constant is per site, and is to be multiplied by both coverages. The adsorbate's atoms vibrate harmonically on a rigid slab, with imaginary modes and those under 50 cm⁻¹ raised to that, which understates the entropy of what is loosely bound.", "°C": [200, 300, 400], "forward": {"rev-vdW-DF2_zero_point_change_to_the_top_eV": -0.13, "rev-vdW-DF2_prefactor_over_the_top_at_300_°C_per_s": "6.7e+12", "log10_rate_constant_per_s": {"rev-vdW-DF2": [10.8, 11.2, 11.5], "r²SCAN+rVV10": [11.5, 11.8, 12.0], "optB88-vdW": [9.9, 10.5, 10.9], "RPBE": [10.0, 10.5, 10.9], "range": [1.6, 1.3, 1.1], "range_without_RPBE": [1.6, 1.3, 1.1]}}, "backward": {"rev-vdW-DF2_zero_point_change_to_the_top_eV": 0.06, "rev-vdW-DF2_prefactor_over_the_top_at_300_°C_per_s": "9.0e+12", "log10_rate_constant_per_s": {"rev-vdW-DF2": [1.1, 3.2, 4.7], "r²SCAN+rVV10": [0.1, 2.4, 4.0], "optB88-vdW": [2.0, 3.9, 5.3], "RPBE": [1.1, 3.2, 4.7], "range": [1.9, 1.5, 1.3], "range_without_RPBE": [1.9, 1.5, 1.3]}}}, "in_rev-vdW-DF2": {"apart": {"Co(Me-amd)*": "Co to 2 Al and 2 Co; N to 1 Al and 1 Co", "Co(CH3NC(CH3)NCH2)*": "Co to 2 Al and 2 Co; C to 1 Al and 2 Co; H to 1 Co; N to 1 Al and 1 Co", "H*": "H to 2 Co"}, "along_the_path": {"before": {"eV_against_the_top_on_the_structures_mesh": -0.32, "parting_C2–H3_Å": 1.12, "bonded": "Co to 2 Al and 2 Co; N to 1 Al and 1 Co"}, "top": {"eV_against_the_top_on_the_structures_mesh": 0.0, "parting_C2–H3_Å": 1.45, "bonded": "Co to 2 Al and 2 Co; C to 1 Co; H to 1 Co; N to 1 Al and 1 Co"}, "after": {"eV_against_the_top_on_the_structures_mesh": -0.81, "parting_C2–H3_Å": 2.49, "bonded": "Co to 2 Al and 2 Co; C to 1 Co; H to 1 Al and 2 Co; N to 1 Al and 1 Co"}}, "at_the_top": {"bonds_to_the_slab_Å": {"Co1–Co(s)": [2.19, 2.33], "Co1–Al(s)": [2.38, 2.9], "C2–Co(s)": [2.14], "H3–Co(s)": [1.5], "N6–Al(s)": [1.98], "N6–Co(s)": [2.1]}, "own_bonds_Å": {"C2–N6": 1.48, "N6–C7": 1.39, "C7–C8": 1.51, "Co1–N12": 1.94, "C7–N12": 1.32, "N12–C13": 1.47}, "bader_charge_e": -0.99, "bader_charges_e": {"Co1": -0.07, "C2": 0.15, "N6": -1.27, "C7": 0.94, "C8": 0.01, "N12": -1.14, "C13": 0.31}, "work_function_eV": {"clean": 5.0, "with_it": 3.48}, "d_band_centre_of_the_bonded_atoms_when_clean_eV": -0.72, "moment_of_the_cell_μB": 3.69, "largest_move_of_a_slab_atom_Å": 0.21, "wavenumbers_cm-1": "716i 61 93 105 140 147 167 182 211 219 242 275 306 333 339 402 519 524 569 663 779 844 937 987 999 1062 1075 1116 1161 1232 1269 1345 1379 1407 1414 1428 1437 1456 1487 1981 2904 2906 2938 2943 2970 2983 3006 3047", "structure_Å": "Co1 0.00 0.00 1.53; C2 0.66 -4.64 1.92; H3 0.98 -5.90 1.29; H4 -0.34 -4.75 2.36; H5 1.39 -4.99 2.69; N6 0.92 -3.23 1.57; C7 1.46 -2.41 2.55; C8 2.54 -2.95 3.46; H9 3.36 -2.23 3.53; H10 2.96 -3.89 3.06; H11 2.15 -3.13 4.47; N12 1.06 -1.16 2.67; C13 1.78 -0.28 3.61; H14 1.30 0.71 3.61; H15 1.75 -0.67 4.64; H16 2.83 -0.13 3.29; Al(s) -1.91 1.56 0.01; Al(s) 1.51 -0.75 -0.15; Co(s) 0.55 1.53 -0.14; Co(s) -1.10 -0.72 -0.23; Co(s) 0.62 -5.39 -0.08; Al(s) -0.33 -2.97 0.05; Co(s) 2.20 -3.16 -0.09"}}, "doubts": ["Some of these results are doubtful; see the notes after them."], "notes_on_the_results": {"doubts": ["Co(Me-amd)* has a moment, but r²SCAN+rVV10 would make the whole slab a magnet. So that method ran without spin, and its energy includes rev-vdW-DF2's change with spin, of -0.36 eV.", "Co(CH3NC(CH3)NCH2)* has a moment, but r²SCAN+rVV10 would make the whole slab a magnet. So that method ran without spin, and its energy includes rev-vdW-DF2's change with spin, of -0.28 eV.", "Co(CH3NC(CH3)NCH2)* had the program's warning on its electronic state: lower energy magnetic state.", "The top has a moment, but r²SCAN+rVV10 would make the whole slab a magnet. So that method ran without spin, and its energy includes rev-vdW-DF2's change with spin, of -0.35 eV."]}, "run_times": ["a search for a fragment's poses with the learned potential PET-MAD (80 atoms): 652 s on 16 vCPUs (AMD EPYC).", "a search for a step's saddles with the learned potential PET-MAD (80 atoms): 922 s on 16 vCPUs (AMD EPYC).", "rev-vdW-DF2 search for a saddle and its ends in our DFT code, with the learned potential PET-MAD choosing the steps (80 atoms): 2,681 s on 16 vCPUs (Intel Xeon).", "rev-vdW-DF2 relaxation of a slab in our DFT code (64 atoms): 17 s on 16 vCPUs (AMD EPYC).", "rev-vdW-DF2 single point on a slab in our DFT code, with a search for lower electronic states, 4 runs (64 to 80 atoms): 11 to 1,334 s each on 16 vCPUs (AMD EPYC, Intel Xeon).", "r²SCAN+rVV10 single point on a slab in our DFT code, with a search for lower electronic states, 2 runs (64 to 80 atoms): 66 to 125 s each on 16 vCPUs (AMD EPYC).", "optB88-vdW single point on a slab in our DFT code, with a search for lower electronic states, 2 runs (64 to 80 atoms): 23 to 917 s each on 16 vCPUs (AMD EPYC, Intel Xeon).", "RPBE single point on a slab in our DFT code, with a search for lower electronic states, 2 runs (64 to 80 atoms): 18 to 545 s each on 16 vCPUs (AMD EPYC).", "searches for saddles and their ends with a learned potential, and not DFT (80 atoms): 15 s on one shared H100.", "rev-vdW-DF2 force constants of an adsorbate by finite differences in our DFT code, 3 runs (80 atoms): 491 to 1,359 s each on 16 vCPUs (AMD EPYC, Intel Xeon)."]}